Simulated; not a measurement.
{"formula": "ZnInGaSe4", "space_group": "I-4", "property": "surface energy and band edges", "of": {"face": "(1 1 0)", "terminations": ["InSe2, with Se at 1.75 Å beneath it as cut", "Se, with ZnGa at 0.21 Å beneath it as cut"]}, "method": {"name": "r²SCAN+rVV10 on a slab", "program": "dft"}, "notes": ["The cut breaks 2.2 Ga–Se (2.42 Å), 2.2 In–Se (2.59 Å) and 2.2 Zn–Se (2.47 Å) bonds per nm², for the two new faces together.", "The slab's two sides differ, so its energy and stress are their means, and any pair of numbers is in the order of the terminations.", "The slab is bare and stoichiometric. A learned potential (PET-OMat) chose its cut.", "The remaining notes are on the crystal's structure and ground state.", "The gap in r²SCAN+rVV10 is typically 20 to 30% too narrow, by our tests."], "caution": "Some of these results are doubtful; see the notes after them.", "values": {"mean_surface_energy_J_per_m2": null, "ionisation_energy_eV": null, "electron_affinity_eV": null}, "structure": {"cell": {"a": 5.556, "c": 11.401}, "sites": [["Zn", "2a", 0, 0, 0], ["In", "2c", 0, 0.5, 0.25], ["Ga", "2b", 0, 0, 0.5], ["Se", "8g", 0.2193, 0.2733, 0.6261]], "relaxed_in": "r²SCAN+rVV10", "starting_structure": "a calculated one, made by putting other elements into a structure from the Materials Project or the Crystallography Open Database and relaxing it with the learned potential PET-OMat", "slab": {"atoms": 42, "thickness_A": 23.6, "surface_cell": {"a": 6.92, "b": 6.92, "gamma": 110.9}}}, "ground_state": {"method": "r²SCAN+rVV10", "program": "dft", "energy_above_hull_meV_per_atom": 3, "magnetic_order": "none"}, "notes_on_the_results": {"notes": ["As cut, the slab has an electric field inside, from a polar cut or from charge that passes between its sides, and it wasn't relaxed. Another termination of this face needn't have one. Such a field tilts a slab's levels, and makes its energy depend on its thickness. So its figures are unreliable, and none is given as a value."], "on_the_method": {"known_error": "None applies, since it gives no value."}}, "run_times": {"this_property": ["The learned potential PET-OMat, first guess at the structure, which DFT may not use (7 atoms): 10 s on 4 vCPUs (AMD EPYC).", "The learned potential PET-OMat, screening and relaxations of candidate slabs, 4 runs (at most 128 atoms): from 46 s (1 face) to 5.1 min (14 faces) on 16 vCPUs, summing to 8.6 min.", "r²SCAN+rVV10 single point, 24 runs: from 8 s (14 atoms, 42 k-points) to 2.9 min (56 atoms, 50 k-points, cell with vacuum) on 16 vCPUs (AMD EPYC), summing to 23 min.", "r²SCAN+rVV10 single point, 8 runs: from 8 s (7 atoms, 63 k-points) to 1.7 min (7 atoms, 1,088 k-points) on 4 vCPUs, summing to 4.1 min.", "r²SCAN+rVV10 relaxation in a fixed cell, 8 runs (6 k-points, cell with vacuum): from 30 s (28 atoms, 5 steps) to 3.3 min (84 atoms, 6 steps) on 16 vCPUs (AMD EPYC), summing to 13 min.", "r²SCAN+rVV10 single point with band energies, 4 runs (cell with vacuum): from 2.1 min (56 atoms, 8 k-points, bands at 22 k-points) to 4.7 min (84 atoms, 6 k-points, bands at 17 k-points) on 16 vCPUs, summing to 13 min.", "r²SCAN+rVV10 single point with band energies (7 atoms, 4×4×4 k-mesh, bands at 1 k-point): 7 s on 4 vCPUs (AMD EPYC).", "HSE06 single point (7 atoms, 4×4×4 k-mesh): 20 s on 16 vCPUs (AMD EPYC).", "HSE06 single point, 4 runs (cell with vacuum): from 88 s (28 atoms, 6 k-points) to 3.1 min (56 atoms, 4 k-points) on 16 vCPUs (AMD EPYC), summing to 8.8 min.", "Together these used 18 vCPU-hours.", "These runs were for 7 cuts of its faces together."]}}